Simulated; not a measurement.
{"formula": "Bi12VO20", "space_group": "I23", "property": "phonon spectrum", "method": {"name": "harmonic phonons by finite displacements in r²SCAN+U", "program": "The DFT code for the forces and phonopy 4.13 for the interpolation, with our own scripts for the force constants and sums", "known_error": "In our tests on crystals that r²SCAN makes metals without moments, the entropy at 298 K was typically 2% from the measured one and at worst 13% too low (13 crystals), the highest optical frequency at Γ, without any longitudinal shift, typically 4% and at worst 14% (14), and the zone's boundary wasn't tested."}, "notes": ["The force constants are from frozen waves at 3 distinct wavevectors, on a superlattice that is at least 17 Å across.", "The electrons are smeared by 0.15 eV, which weakens any anomaly that comes from the Fermi surface.", "The sums over the modes are given whether or not the crystal survives to each temperature, and leave out anharmonicity, thermal expansion and the electrons' part.", "The k-points can move a metal's low modes far: in our tests a denser mesh raised one by half in one metal, and made a large imaginary one real in another.", "An instability that the Fermi surface causes between the calculated wavevectors could be missed, as could a weak one to a uniform strain.", "The Debye temperature is that of a Debye spectrum with the same mean frequency, and can lie far from the usual one, which rests on the sound waves.", "The vibrations are calculated without spin–orbit coupling, which can shift them with such heavy atoms."], "caution": "Some of these results are doubtful; see the notes after them.", "values": {"has_imaginary_modes": false, "highest_frequency_cm-1": 761, "optical_frequencies_at_gamma_cm-1": [46, 46, 46, 51, 51, 51, 56, 57, 57, 57, 63, 63, 82, 82, 84, 84, 84, 87, 98, 98, 98, 100, 100, 100, 110, 110, 110, 116, 116, 116, 121, 121, 124, 124, 124, 141, 145, 145, 145, 157, 187, 187, 187, 201, 201, 201, 225, 225, 225, 237, 237, 269, 272, 272, 272, 303, 303, 314, 314, 314, 324, 324, 324, 342, 358, 358, 358, 367, 367, 372, 372, 372, 439, 439, 439, 442, 442, 474, 474, 474, 500, 500, 500, 515, 544, 544, 544, 563, 563, 563, 564, 564, 724, 757, 757, 757], "frequencies_at_zone_boundary_cm-1": {"H": [28, 28, 28, 43, 43, 43, 46, 46, 59, 59, 59, 64, 64, 64, 79, 79, 80, 80, 80, 82, 94, 94, 94, 100, 100, 100, 108, 110, 110, 111, 111, 111, 119, 119, 119, 124, 124, 124, 129, 129, 129, 136, 169, 189, 189, 189, 197, 197, 197, 212, 212, 258, 258, 258, 273, 273, 273, 287, 287, 305, 308, 308, 308, 334, 334, 334, 334, 334, 353, 353, 353, 372, 372, 372, 382, 434, 434, 434, 451, 451, 451, 479, 479, 513, 513, 513, 516, 516, 530, 530, 530, 559, 570, 570, 570, 727, 761, 761, 761], "N": [34, 34, 37, 40, 41, 46, 48, 50, 52, 53, 58, 65, 66, 69, 70, 74, 78, 79, 82, 84, 89, 94, 99, 99, 100, 102, 105, 106, 109, 112, 113, 115, 118, 121, 123, 124, 126, 126, 134, 138, 138, 146, 166, 172, 183, 190, 197, 198, 214, 222, 231, 234, 237, 247, 263, 266, 274, 290, 291, 301, 307, 314, 323, 325, 326, 331, 334, 346, 346, 353, 363, 366, 367, 376, 377, 424, 431, 434, 445, 446, 462, 465, 466, 491, 494, 511, 519, 525, 540, 546, 552, 561, 572, 577, 577, 724, 756, 759, 759]}, "dispersion_cm-1": {"(ζ, 0, 0)": {"ζ = 0": [0, 0, 0, 46, 46, 46, 51, 51, 51, 56, 57, 57, 57, 63, 63, 82, 82, 84, 84, 84, 87, 98, 98, 98, 100, 100, 100, 110, 110, 110, 116, 116, 116, 121, 121, 124, 124, 124, "…", 544, 544, 544, 563, 563, 563, 564, 564, 724, 757, 757, 757], "ζ = 1/2*": [19, 24, 36, 39, 44, 45, 47, 49, 49, 56, 59, 64, 64, 64, 71, "…", 580, 725, 757, 758, 760], "ζ = 1": [28, 28, 28, 43, 43, 43, 46, 46, 59, 59, 59, 64, 64, 64, 79, 79, 80, 80, 80, 82, 94, 94, 94, 100, 100, 100, 108, 110, 110, 111, 111, 111, 119, 119, 119, 124, 124, 124, "…", 530, 530, 530, 559, 570, 570, 570, 727, 761, 761, 761]}, "(ζ, ζ, 0)": {"ζ = 0": [0, 0, 0, 46, 46, 46, 51, 51, 51, 56, 57, 57, 57, 63, 63, 82, 82, 84, 84, 84, 87, 98, 98, 98, 100, 100, 100, 110, 110, 110, 116, 116, 116, 121, 121, 124, 124, 124, "…", 544, 544, 544, 563, 563, 563, 564, 564, 724, 757, 757, 757], "ζ = 1/4*": [15, 22, 33, 38, 44, 48, 48, 50, 52, 53, 56, 60, 63, 65, 68, "…", 576, 724, 756, 758, 759], "ζ = 1/2": [34, 34, 37, 40, 41, 46, 48, 50, 52, 53, 58, 65, 66, 69, 70, "…", 577, 724, 756, 759, 759]}, "(ζ, ζ, ζ)": {"ζ = 0": [0, 0, 0, 46, 46, 46, 51, 51, 51, 56, 57, 57, 57, 63, 63, 82, 82, 84, 84, 84, 87, 98, 98, 98, 100, 100, 100, 110, 110, 110, 116, 116, 116, 121, 121, 124, 124, 124, "…", 544, 544, 544, 563, 563, 563, 564, 564, 724, 757, 757, 757], "ζ = 1/2*": [26, 41, 43, 43, 43, 47, 47, 47, 57, 58, 58, 58, 64, 70, 77, 77, 77, 79, 79, 79, 92, 92, 92, 101, 105, 105, 105, 108, 108, 108, 120, 120, 120, 120, "…", 548, 554, 554, 554, 580, 580, 580, 723, 758, 758, 758], "ζ = 1": [28, 28, 28, 43, 43, 43, 46, 46, 59, 59, 59, 64, 64, 64, 79, 79, 80, 80, 80, 82, 94, 94, 94, 100, 100, 100, 108, 110, 110, 111, 111, 111, 119, 119, 119, 124, 124, 124, "…", 530, 530, 530, 559, 570, 570, 570, 727, 761, 761, 761]}}, "density_of_states": {"bin_width_cm-1": 40, "percent_of_modes": [3, 14, 16, 8, 5, 6, 5, 5, 8, 5, 3, 5, 4, 4, 4, 0, 0, 0, 4, 0]}, "mean_frequency_cm-1": 263, "mean_frequency_by_element_cm-1": {"Bi": 101, "V": 391, "O": 354}, "debye_temperature_of_the_mean_frequency_K": 505, "widest_gap_cm-1": 143, "branch_groups": [{"branches": 42, "range_cm-1": [0, 146], "kinetic_energy_percent": {"Bi": 79, "O": 18}}, {"branches": 33, "range_cm-1": [157, 382], "kinetic_energy_percent": {"O": 91}}, {"branches": 20, "range_cm-1": [424, 580], "kinetic_energy_percent": {"O": 97}}, {"branches": 1, "range_cm-1": [723, 727], "kinetic_energy_percent": {"O": 100}}, {"branches": 3, "range_cm-1": [756, 761], "kinetic_energy_percent": {"O": 64, "V": 36}}], "zero_point_energy_meV_per_atom": 49.0, "vibrational_free_energy_meV_per_atom": {"50 K": 48, "100 K": 44, "200 K": 27, "298 K": 1, "600 K": -117, "1000 K": -331}, "vibrational_entropy_J_per_K_mol_atoms": {"50 K": 4.4, "100 K": 10.8, "200 K": 21.3, "298 K": 29.2, "600 K": 45.0, "1000 K": 57.3}, "isochoric_heat_capacity_J_per_K_mol_atoms": {"50 K": 6.8, "100 K": 12.0, "200 K": 18.1, "298 K": 21.0, "600 K": 23.8, "1000 K": 24.5}, "isochoric_specific_heat_at_298_K_J_per_g_K": 0.241, "mean_on_site_force_constant_N_per_m": {"Bi": 198, "V": 713, "O": 145}, "rms_displacement_along_one_axis_at_298_K_Å": null, "rms_displacement_along_one_axis_at_0_K_Å": null}, "structure": {"cell": {"a": 10.256}, "sites": [["Bi", "24f", 0.0222, 0.1765, 0.6764], ["V", "2a", 0, 0, 0], ["O", "8c", 0.0971, 0.0971, 0.0971], ["O", "8c", 0.3022, 0.3022, 0.3022], ["O", "24f", 0.0091, 0.3667, 0.2524]], "relaxed_in": "r²SCAN+U (U = 1 eV on V)", "starting_structure": "a guess, made by putting other elements into another crystal's structure, and relaxing or resizing it with learned potentials"}, "ground_state": {"method": "r²SCAN+U", "program": "dft", "energy_above_hull_meV_per_atom": 15, "magnetic_order": "none"}, "notes_on_the_results": {"notes": ["The zone's boundary is listed only where a wave doubles the cell. The softest mode there has 94% of its kinetic energy on Bi.", "Every element moves unusually far, at least in one direction, so the interpolation may have made a sound branch too soft. So the displacements are unsettled and may be far off, and the sums at 50 to 200 K are less sure than the rest.", "It's calculated as a metal, without LO–TO splitting, so if the real crystal has a gap, the top of each band of modes may be too low.", "The dispersion's lines are in the reciprocal axes of the conventional cell, and run from Γ up to the wave that doubles the primitive cell. A point with * is interpolated, which is least sure for the lowest branches, and can make a real mode imaginary. Here the interpolation may well make the lowest modes too soft. Only the lowest and the highest modes are listed, and … stands for the rest.", "The remaining notes are on the crystal's structure and ground state.", "Another structure of this formula, one built by analogy with a form of Bi₁₂ZnO₂₀, in space group I222, which starts out like the crystal and relaxes to a lower minimum, lies 7 meV per atom below the crystal.", "The ground state's Fermi level lies about 0.3 eV above a gap of about 2.9 eV, with 1 electron between them for every 33 atoms. A functional without exact exchange, or a high symmetry, can spread out a carrier that the real crystal traps.", "The crystal comes out as a metal with its U, which suits insulators: a U favours moments, and an order of charges or orbitals that would open a gap can be missed.", "Spin–orbit coupling takes the ground state's density of states at the Fermi level from 0.22 to 0.16 per eV per atom."]}, "run_times": {"this_property": ["r²SCAN+U single point, 78 runs: from 37 s (33 atoms, 128 k-points) to 15 min (66 atoms, 64 k-points) on 16 vCPUs (AMD EPYC), summing to 5.4 h.", "phonopy, phonon spectrum and thermal properties from given force constants (33 atoms): 3 s on 4 vCPUs (AMD EPYC).", "phonopy, phonon density of states from given force constants (33 atoms): 2 s on 4 vCPUs (AMD EPYC).", "phonopy, phonon dispersion from given force constants (33 atoms): 2 s on 4 vCPUs (AMD EPYC).", "Together these used 86 vCPU-hours."]}}